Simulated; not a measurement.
{"fragment": "MoH2(cyclo[CCHCHCHCH])Cp", "formula": "MoC10H11", "abbreviations": {"Cp": "cyclopentadienyl, C5H5"}, "face": "β-Mo₂N(001)", "about": "Part of a network of reactions for the thermal atomic layer deposition of Mo2N on itself. The slab was cut from the crystal at rev-vdW-DF2's lattice (a = 4.244, c = 7.987 Å), and is 10.3 Å thick, with its lowest 67% of atoms held and Mo and N outermost. In rev-vdW-DF2 it had the lowest surface energy of 12 endings with the film's own formula, of 8 low-index faces that aren't polar, each in its smallest cell. In rev-vdW-DF2's tests of this slab with Cl, CO and an adatom, a finer k-mesh than the energies' moved an energy of adsorption by up to 0.03 eV (1.3%), a wider cell (where the site was the same) by 0.01 eV (0.4%), and more held layers by 0.01 eV (0.6%), where the percentages are of those energies' mean size. In rev-vdW-DF2 3.5% of the bulk crystal's phonon modes are imaginary, down to 125i cm⁻¹, so it may distort, though this slab didn't. By that functional's static energies this ending would take up more N wherever the film is stable, so a lone fragment here binds to a face that would probably be partly covered. Vibrations are taken on a rigid slab, so by the reduced mass the stretch of a bond to one of its N, other than H's, can be a quarter or more too low. The film is taken to be this form of the crystal, though it may grow in another, or be amorphous.", "method": "Plane-wave PAW DFT. rev-vdW-DF2 made the structures and vibrations, from starts that learned potentials proposed, and r²SCAN+rVV10, optB88-vdW and RPBE are single points on those structures. optB88-vdW is close kin to rev-vdW-DF2, so their agreement shows little, and RPBE has no dispersion, so it binds large fragments too weakly. A star marks what is adsorbed. Each fragment is alone in its cell on a clean face, where a film that grows is crowded and rough. Energies are electronic, with no zero-point energy unless they say so. The slab is Mo108N54, with its lowest 108 atoms held, in a cell of 1.62 nm² by 27.5 Å, with a dipole correction. Its k-mesh is 2×2 shifted for structures and 2×2 shifted for energies, which are extrapolated from a Gaussian smearing of 0.2 eV. Each energy had a search for lower electronic states. rev-vdW-DF2's also tested for a magnet, and the other methods have spin only where it found one. Free molecules and solids were relaxed in rev-vdW-DF2 too, in cells and meshes of their own, and each method has one cutoff for them and the slab. Atoms count as bonded within 1.22 times the sum of their covalent radii plus 0.1 Å, and hollows of different stacking aren't told apart. Wavenumbers are with the slab held still, so by the reduced mass the stretch of a bond to one of its atoms is too low, by up to about half where that atom is much the lighter.", "search": "The learned potential PET-MAD relaxed 112 starts, which were made by docking it at random sites. It then tried 96 changes to the lowest. Another learned potential relaxed 144 more starts. DFT relaxed 2 of the proposed structures.", "known_errors": ["Against 9 binding energies of H, O and small molecules on Ru, Rh and Ir, derived from measurements, the mean absolute error was 0.33 eV (29% of the mean size) in rev-vdW-DF2, 0.49 (43%) in r²SCAN+rVV10, 0.33 (29%) in optB88-vdW and 0.29 (25%) in RPBE. In rev-vdW-DF2, all of them were too strong. RPBE's error is mostly that of NH₃ and two alkanes, which it binds too weakly or not at all. In rev-vdW-DF2, 7 differences between them of over 0.2 eV (0.61 on average) were 25% off, and 100% had the right sign. So rev-vdW-DF2 missed our pass mark (0.2 eV and 25%, with differences under 50% off and 85% right in sign). Trends between faces are barely tested. No measured case had a halogen, a precursor or a large ligand, or was on Mo or a compound.", "In all 26 whole reactions that were checked against tabulated enthalpies (of metal halides, carbonyls and RuO₄), all four methods put the way from the gaseous precursor to the film too far uphill, by a mean 1.6 to 1.9 eV a molecule (47% to 57% of the mean size). Their spread doesn't show this error, and how it's shared among the steps is unknown.", "A random 75 early fragments were searched again, about three times as hard and from another seed. In rev-vdW-DF2 that found a state over 0.1 eV lower (3% of a mean formation energy) in 6 of them, by at most 0.8 eV. The larger ones among them had had about 50 to 65 starts on PET-MAD, where later ones have 112."], "first_starts_that_became_something_else_on_PET-MAD": {"MoH(cyclo[CCHCHCHCH])(Cp)* + H*": 4, "MoH2([CH]1[CH][CH][C]([CH]2[CH][CH][CH][CH]2)[CH]1)*": 3, "MoH3(cyclo[CCHCHCHCH])2*": 2, "MoHCp2*": 1, "others": 4}, "formation_energy_eV": {"reaction": "Mo(solid) + 10 CH4(g) → MoH2(cyclo[CCHCHCHCH])(Cp)* + 14.5 H2(g)", "rev-vdW-DF2": 8.12, "r²SCAN+rVV10": 9.18, "optB88-vdW": 8.14, "RPBE": 11.91, "range": "3.79 eV, 41% of their mean size (1.06 eV without RPBE)", "signs": "agree"}, "in_rev-vdW-DF2": {"bonded": "Mo to 4 Mo; C to 1 Mo (×2); C to 2 Mo (×2); H to 1 Mo (×2)", "bonds_to_the_slab_Å": {"Mo1–Mo(s)": [2.78, 2.82, 2.87, 3.05], "C12–Mo(s)": [2.23], "C15–Mo(s)": [2.39], "C17–Mo(s)": [2.42, 2.46], "C19–Mo(s)": [2.34, 2.38], "H21–Mo(s)": [1.92], "H22–Mo(s)": [1.87]}, "own_bonds_Å": {"Mo1–C2": 2.29, "Mo1–C4": 2.31, "C2–C4": 1.43, "Mo1–C6": 2.36, "C4–C6": 1.43, "Mo1–C8": 2.38, "C6–C8": 1.43, "Mo1–C10": 2.32, "C2–C10": 1.44, "C8–C10": 1.43, "Mo1–C12": 2.21, "C12–C13": 1.44, "C13–C15": 1.41, "C15–C17": 1.45, "C12–C19": 1.51, "C17–C19": 1.49, "Mo1–H21": 1.82, "Mo1–H22": 1.87}, "bader_charge_e": -1.19, "bader_charges_e": {"Mo1": 1.02, "C2": -0.13, "C4": -0.12, "C6": -0.1, "C8": -0.17, "C10": -0.12, "C12": -0.41, "C13": -0.02, "C15": -0.19, "C17": -0.26, "C19": -0.3}, "work_function_eV": {"clean": 4.16, "with_it": 3.78}, "d_band_centre_of_the_bonded_atoms_when_clean_eV": -0.32, "largest_move_of_a_slab_atom_Å": 0.26, "wavenumbers_cm-1": "54 71 79 116 145 155 171 209 243 268 287 321 335 347 374 551 567 573 579 643 705 713 753 769 780 787 802 817 824 825 838 841 863 886 916 959 977 994 1008 1035 1045 1050 1097 1121 1132 1161 1219 1234 1236 1321 1332 1346 1359 1369 1392 1407 1473 2616 2751 2979 3088 3105 3139 3146 3151 3162", "poses_and_their_eV_above_it_on_the_structures_mesh": [["Mo to 4 Mo; C to 1 Mo (×2); C to 2 Mo (×2); H to 1 Mo (×2)", 0.0], ["Mo to 4 Mo and 1 N; C to 1 Mo (×4); H to 1 Mo (×2)", 0.14]], "structure_Å": "Mo1 0.00 0.00 1.76; C2 -0.42 -0.82 3.86; H3 0.29 -1.49 4.33; C4 -0.42 0.61 3.95; H5 0.29 1.21 4.50; C6 -1.52 1.10 3.19; H7 -1.79 2.14 3.04; C8 -2.22 -0.02 2.63; H9 -3.18 0.02 2.10; C10 -1.53 -1.20 3.03; H11 -1.82 -2.22 2.77; C12 2.18 0.31 1.93; C13 2.72 1.56 2.38; H14 2.09 2.37 2.77; C15 4.11 1.67 2.20; H16 4.74 2.45 2.63; C17 4.57 0.44 1.59; H18 5.58 0.05 1.90; C19 3.40 -0.46 1.48; H20 3.49 -1.53 1.85; H21 0.46 -1.76 1.61; H22 0.18 1.85 1.61; Mo(s) -2.29 0.05 -0.25; Mo(s) 1.95 0.07 -0.28; Mo(s) -0.20 -1.97 -0.18; Mo(s) -0.21 2.09 -0.20; Mo(s) 4.19 2.07 -0.15; Mo(s) 6.12 0.05 -0.28; Mo(s) 4.06 -1.97 -0.24"}, "notes_on_the_results": {"doubts": ["It has a ring that lies on the slab, and holds its Mo by only one carbon, so it's well on the way to splitting."]}, "run_times": ["a search for a fragment's poses with the learned potential PET-MAD (184 atoms): 2,287 s on 16 vCPUs (AMD EPYC).", "relaxations with a learned potential, and not DFT (184 atoms): 55 s on one shared H100.", "rev-vdW-DF2 relaxation of a slab, 3 runs (162 to 184 atoms): 446 to 900 s each on 16 vCPUs (AMD EPYC, Intel Xeon).", "rev-vdW-DF2 single point on a slab, with a search for lower electronic states, 3 runs (162 to 184 atoms): 73 to 807 s each on 16 vCPUs (AMD EPYC, Intel Xeon).", "r²SCAN+rVV10 single point on a slab, with a search for lower electronic states, 2 runs (162 to 184 atoms): 229 to 394 s each on 16 vCPUs (AMD EPYC, Intel Xeon).", "optB88-vdW single point on a slab, with a search for lower electronic states, 2 runs (162 to 184 atoms): 86 to 88 s each on 16 vCPUs (AMD EPYC, Intel Xeon).", "RPBE single point on a slab, with a search for lower electronic states, 2 runs (162 to 184 atoms): 68 to 76 s each on 16 vCPUs (AMD EPYC).", "rev-vdW-DF2 force constants of an adsorbate by finite differences in the DFT code, 4 runs (184 atoms): 1,646 to 5,712 s each on 16 vCPUs (AMD EPYC, Intel Xeon)."]}